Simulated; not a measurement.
{"formula": "Mg14NiCoO16", "space_group": "P4/mmm", "property": "relaxed structure and formation energy", "method": {"name": "r²SCAN+U (U = 2.4 eV on Ni and 2.3 eV on Co)", "program": "dft", "known_error": "On oxides and halides with a U in our tests, it missed measured formation enthalpies by 0.03 eV per atom and volumes by 1% on average. Its competing phases and elements may have used any of our builds. Put on one zero, their energies agreed within 0.13 meV per atom in nine of ten, but about one magnetic run in fifty ended in another state."}, "notes": ["A learned potential took the relaxation's first steps, and DFT finished it. No distortion of lower symmetry was looked for, except any that an order of spins or orbitals brings, so the crystal may be unstable against one.", "The hull is built from a list of measured and predicted phases of these elements, in the same method. Most of those were relaxed by a learned potential and then loosely by DFT, which in a few left the potential's cell as it was.", "The energies of the metals with a U, and of O₂, F₂ and Cl₂, each have a shift that is fitted to measured formation enthalpies.", "A label such as Mg1 counts that element's sites, in the structure's order.", "The formation energy is relative to hcp Mg, Ni's fitted energy, Co's fitted energy and O₂'s fitted energy.", "The relaxed crystal is itself among the listed phases, one from the Materials Project.", "In our tests on oxides, the gap in r²SCAN with a U missed measured ones by 0.5 eV on average, and was about as often too wide as too narrow.", "r²SCAN+U can choose the wrong magnetic order, or give one to a crystal that really has none."], "caution": "Some of these results are doubtful; see the notes after them.", "values": {"formation_energy_eV_per_atom": -2.823, "energy_above_hull_meV_per_atom": 1, "band_gap_eV": 3.55, "density_g_per_cm3": 3.98, "volume_Å3_per_atom": 9.3, "magnetic_order": "antiferromagnetic", "kind_of_order_is_decided_in_this_method": true, "net_moment_μB_per_formula_unit": 0.0, "dimensions_of_bonding": 3, "is_polar": false, "nearest_neighbours_Å": {"Mg–O": 2.08, "Co–O": 2.1, "Ni–O": 2.1}, "neighbours": {"Mg1, Mg2, Mg3 and Mg4": "6 O at 2.08 to 2.11 Å [MgO₆ octahedron]", "Ni": "6 O (2 at 2.10 and 4 at 2.11 Å) [NiO₆ octahedron]", "Co": "6 O (2 at 2.10 and 4 at 2.13 Å) [CoO₆ octahedron]", "O1": "4 Mg at 2.09 Å and 2 Ni at 2.10 Å", "O2": "2 Co at 2.10 Å and 4 Mg at 2.10 Å", "O3 and O4": "6 Mg at 2.10 to 2.11 Å", "O5": "5 Mg at 2.10 Å and 1 Ni at 2.11 Å", "O6": "5 Mg (1 at 2.08, 2 at 2.10 and 2 at 2.11 Å) and 1 Co at 2.13 Å"}, "shortest_distances_of_other_pairs_Å": {"Mg–Mg": 2.96, "Mg–Ni": 2.97, "Mg–Co": 2.97}, "lowest_mixture_of_other_formulas": [{"formula": "Mg30NiCoO32", "space_group": "P4/mmm", "share_of_atoms": 0.667, "formation_energy_eV_per_atom": -2.935, "structure_is_from": "the Materials Project"}, {"formula": "Mg6NiCoO8", "space_group": "P4/mmm", "share_of_atoms": 0.333, "formation_energy_eV_per_atom": -2.603, "structure_is_from": "the Materials Project"}], "energy_above_that_mixture_meV_per_atom": 1}, "structure": {"cell": {"a": 8.412, "c": 4.207}, "sites": [["Mg", "2e", 0, 0.5, 0.5], ["Mg", "4k", 0.2495, 0.2495, 0.5], ["Mg", "4l", 0.2489, 0, 0], ["Mg", "4n", 0.2499, 0.5, 0], ["Ni", "1b", 0, 0, 0.5], ["Co", "1d", 0.5, 0.5, 0.5], ["O", "1a", 0, 0, 0], ["O", "1c", 0.5, 0.5, 0], ["O", "2f", 0, 0.5, 0], ["O", "4j", 0.25, 0.25, 0], ["O", "4m", 0.2506, 0, 0.5], ["O", "4o", 0.2468, 0.5, 0.5]], "relaxed_in": "r²SCAN+U (U = 2.4 eV on Ni and 2.3 eV on Co)", "before_relaxation": {"source": "a calculated one from the Materials Project", "space_group": "P4/mmm", "cell": {"a": 8.517, "c": 4.233}, "sites": [["Mg", "2e", 0, 0.5, 0.5], ["Mg", "4k", 0.25, 0.25, 0.5], ["Mg", "4l", 0.2489, 0, 0], ["Mg", "4n", 0.2494, 0.5, 0], ["Ni", "1b", 0, 0, 0.5], ["Co", "1d", 0.5, 0.5, 0.5], ["O", "1a", 0, 0, 0], ["O", "1c", 0.5, 0.5, 0], ["O", "2f", 0, 0.5, 0], ["O", "4j", 0.2502, 0.2502, 0], ["O", "4m", 0.2505, 0, 0.5], ["O", "4o", 0.2466, 0.5, 0.5]]}}, "notes_on_the_results": {"notes": ["Through its 6 O, each Mg shares edges with 10 to 12 Mg, 0 to 2 Ni and 0 to 2 Co, and corners with 2 to 6 Mg (Mg–O–Mg 179 to 180°), 0 to 2 Ni and 0 to 2 Co. Through its 6 O, Ni shares edges with 12 Mg, and corners with 4 Mg and 2 Ni (Ni–O–Ni 180°). Through its 6 O, Co shares edges with 12 Mg, and corners with 4 Mg and 2 Co (Co–O–Co 180°).", "Another structure of this formula, one from the Materials Project in space group Pmmm, lies 1 meV per atom below the crystal, which counts as a tie, and has nearly the same volume.", "Occupations of the d shells' natural orbitals, out of 1 for each spin, with U = 2.3 eV on Co and 2.4 eV on Ni: Ni, majority 1.00 × 4, 0.99 and minority 1.00 × 3, 0.16, 0.15; Co, majority 1.00 × 4, 0.99 and minority 0.99 × 2, 0.14, 0.13, 0.05.", "The electrons with a U may settle in several states, and this is the lowest that a search found in this cell. The orbitals with a U have less symmetry than the starting structure, and the atoms were free to follow.", "Whether the band gap is direct is left open, since the calculated cell, of 64 atoms, is nearly 32 copies of a smaller one, whose bands it folds together."]}, "run_times": {"relaxation_and_ground_state": ["The learned potential PET-OMat, first guess at the structure, which DFT may not use (32 atoms): 12 s on 4 vCPUs (AMD EPYC).", "r²SCAN+U single point, 3 runs (32 atoms, 32 k-points, spin-polarised): 47 to 52 s each on 4 vCPUs (AMD EPYC), summing to 2.5 min.", "r²SCAN+U search for the lowest filling of the orbitals, 2 runs (spin-polarised, light settings): 37 s (64 atoms, 4 k-points) and 2.9 min (32 atoms, 8 k-points) on 4 vCPUs (AMD EPYC).", "r²SCAN+U single point, 4 runs (32 atoms): from 20 s (40 k-points, light settings) to 42 s (32 k-points, spin-polarised) on 4 vCPUs (AMD EPYC), summing to 2.1 min.", "r²SCAN+U single point, 12 runs (spin-polarised): from 8 s (32 atoms, 40 k-points, light settings) to 50 s (128 atoms, 8 k-points, light settings) on 16 vCPUs (AMD EPYC), summing to 4.3 min.", "r²SCAN+U relaxation, 4 runs (spin-polarised): from 19 s (32 atoms, 40 k-points, 2 steps) to 90 s (64 atoms, 96 k-points, 4 steps) on 16 vCPUs (AMD EPYC), summing to 2.8 min.", "r²SCAN+U single point with band energies, 2 runs (64 atoms, 96 k-points, spin-polarised): 87 s (bands at 48 k-points) and 2.1 min (bands at 58 k-points) on 16 vCPUs (AMD EPYC).", "Together these used 3.4 vCPU-hours."]}}